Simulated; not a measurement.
{"formula": "Hf4CuInN2", "space_group": "P-6m2", "property": "electric field gradients and quadrupole couplings", "method": {"name": "r²SCAN", "program": "dft", "known_error": "In our tests on 74 crystals, 83 quadrupole couplings of various elements lay typically 10% from the measured ones, and within 25% four times in five, though small ones can be far off."}, "notes": ["The gradients are for atoms at rest. Vzz is the tensor's principal value of largest size. A coupling is the size of eQVzz/h, for the isotope's tabulated quadrupole moment Q (Stone, IAEA, INDC(NDS)-0833, 2021). A site's number counts its element's sites in the structure's order.", "Spin–orbit coupling is left out, which can move the gradients at and beside Hf and In. In our tests it moved some heavy elements' by next to nothing, and Bi's in Bi₂Se₃ by over half."], "caution": "Some of these results are doubtful; see the notes after them.", "structure": {"cell": {"a": 3.223, "c": 14.071}, "sites": [["Hf", "2g", 0, 0, 0.3258], ["Hf", "2h", "1/3", "2/3", 0.147], ["Cu", "1a", 0, 0, 0], ["In", "1d", "1/3", "2/3", 0.5], ["N", "2i", "2/3", "1/3", 0.2361]], "relaxed_in": "r²SCAN", "starting_structure": "a calculated one from the Open Quantum Materials Database"}, "values": {"sites": {"Hf1": {"Vzz_1e21_V_per_m2": 9.12, "asymmetry": 0.0, "isotope": "177Hf", "quadrupole_coupling_size_MHz": 743, "highest_NQR_line_MHz": 159}, "Hf2": {"Vzz_1e21_V_per_m2": 9.74, "asymmetry": 0.0, "isotope": "177Hf", "quadrupole_coupling_size_MHz": 793, "highest_NQR_line_MHz": 170}, "Cu": {"Vzz_1e21_V_per_m2": -9.58, "asymmetry": 0.0, "Vzz_axis": "along c", "isotope": "63Cu", "quadrupole_coupling_size_MHz": 51.0, "highest_NQR_line_MHz": 25.5}, "In": {"Vzz_1e21_V_per_m2": -21.9, "asymmetry": 0.0, "isotope": "115In", "quadrupole_coupling_size_MHz": 409, "highest_NQR_line_MHz": 68.1}, "N": {"Vzz_1e21_V_per_m2": -0.4, "asymmetry": 0.0, "isotope": "14N", "quadrupole_coupling_size_MHz": 0.198, "highest_NQR_line_MHz": 0.148}}}, "ground_state": {"method": "r²SCAN", "program": "dft", "energy_above_hull_meV_per_atom": 89, "magnetic_order": "none"}, "notes_on_the_results": {"notes": ["By Löwdin's projections, Cu's d orbitals hold 9.63 electrons, and dxy + dx²−y² − (dxz + dyz)/2 − dz² is +0.05, with z along the axis of Vzz. These counts move charge from anions to cations, so they compare only between sites with like neighbours, and to about 0.03 electron. A positive imbalance makes Vzz more positive, but uneven p orbitals, which aren't counted, often outweigh it.", "At Hf1, Hf2, In and N, a coarser mesh of k-points may change the gradient by up to a quarter, or by 0.04 × 10²¹ V/m² where it is small."]}, "run_times": {"this_property": ["r²SCAN single point with electric field gradients (8 atoms, 3,750 k-points): 22 s on 16 vCPUs (AMD EPYC).", "r²SCAN single point with electric field gradients (8 atoms, 2,000 k-points): 2.2 min on 4 vCPUs (Intel Xeon).", "r²SCAN single point (8 atoms, 900 k-points): 97 s on 4 vCPUs (Intel Xeon).", "Together these used 21 vCPU-minutes."]}}